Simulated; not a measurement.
{"formula": "Ca2Mg2Zn", "space_group": "R-3m", "property": "Bader charges", "method": {"name": "r²SCAN, with Bader's analysis of the density", "program": "our DFT code", "known_error": "In our tests on over 100 crystals, our DFT code's and VASP's mean charges of an element differed by 0.01 e in the median, and by about 0.3 e at most, in perchlorates, where our DFT code's match a calculation with all the electrons."}, "notes": ["A Bader charge is not an oxidation state: in a salt it's usually smaller, and in an alloy it also counts how the atoms share the space.", "Our own script averages the atoms' charges, and gives any maximum of the density on a bond between two like atoms of a non-metal or metalloid to those atoms.", "Electrons between the atoms, as in an electride, count as an atom's unless the density has a maximum there."], "structure": {"cell": {"a": 5.322, "c": 16.459}, "sites": [["Ca", "6c", 0, 0, 0.3895], ["Mg", "6c", 0, 0, 0.1684], ["Zn", "3a", 0, 0, 0]], "relaxed_in": "r²SCAN", "starting_structure": "a calculated one from the Alexandria database"}, "values": {"mean_charges_e": {"Ca": 1.23, "Mg": -0.23, "Zn": -2.0}, "mean_basin_volumes_Å3": {"Ca": 17.5, "Mg": 28.8, "Zn": 42.0}}, "ground_state": {"method": "r²SCAN", "program": "our DFT code", "energy_above_hull_meV_per_atom": 67, "magnetic_order": "none"}, "run_times": {"this_property": ["Our DFT code, r²SCAN single point with Bader charges (5 atoms, 675 k-points): 14 s on 4 vCPUs (Intel Xeon)."]}}